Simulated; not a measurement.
{"formula": "Sr2Eu(PO4)2", "space_group": "R-3m", "property": "Mössbauer parameters", "of": {"nucleus": "151Eu"}, "method": {"name": "r²SCAN", "program": "dft", "known_error": "In our tests its isomer shifts missed 26 measured ones by 1.3 mm/s on average, of a range of 14."}, "notes": ["The parameters are for atoms at rest. Velocities are for the γ ray of 21.54 keV. The coupling is eQVzz, for the ground level's tabulated quadrupole moment Q of +903 mb (Stone, IAEA, INDC(NDS)-0833, 2021).", "The isomer shift is against EuF₃, from the density at the nucleus by a straight line that is fitted to the measured shifts of 26 sites. It spreads the shifts of Eu(II) about half as widely again as they are measured. For Eu(III) it has held only in oxides and a fluoride. Beside Cl and Br, r²SCAN left that ion partly divalent, and its shift 4 mm/s too low. We haven't compared this nucleus's calculated couplings with measured ones.", "Spin–orbit coupling is left out, which can move the gradients at and beside Eu. In our tests it moved some heavy elements' by next to nothing, and Bi's in Bi₂Se₃ by over half.", "The gradients are those of the magnetic state, whose order, uneven filling of the orbitals or slight distortion can give a site a gradient or an asymmetry that the structure's symmetry forbids.", "The remaining notes are on the crystal's structure and ground state.", "r²SCAN can make the volume of a compound of divalent Eu 5% too small.", "r²SCAN puts europium's filled 4f states too high, so the real gap may be much wider than r²SCAN's.", "r²SCAN can choose the wrong magnetic order, or give one to a crystal that really has none."], "caution": "The crystal's structure or ground state is in some doubt; see the notes after the results.", "structure": {"cell": {"a": 5.391, "c": 19.838}, "sites": [["Sr", "6c", 0, 0, 0.2067], ["Eu", "3a", 0, 0, 0], ["P", "6c", 0, 0, 0.4068], ["O", "6c", 0, 0, 0.3296], ["O", "18h", 0.156, 0.844, 0.5667]], "relaxed_in": "r²SCAN", "starting_structure": "a calculated one from the Open Quantum Materials Database"}, "values": {"sites": {"Eu": {"isomer_shift_mm_per_s": -15.3, "quadrupole_coupling_mm_per_s": -28.81, "Vzz_1e21_V_per_m2": -22.9, "asymmetry": 0, "Vzz_axis": "along c"}}}, "ground_state": {"method": "r²SCAN", "program": "dft", "energy_above_hull_meV_per_atom": 12, "magnetic_order": "ferromagnetic", "kind_of_order_is_decided_in_this_method": false}, "notes_on_the_results": {"notes": ["No hyperfine field is given, since in our tests at Eu and Gd its contact part was 3 to 8 times the whole measured field.", "The remaining notes are on the crystal's structure and ground state.", "The magnetic order is undecided, since the lowest states are too close to rank with confidence.", "The gap depends on the order: in r²SCAN and on the same k-points, another state, with opposed spins and no net moment, has a gap that is 0.12 eV wider."]}, "run_times": {"this_property": ["r²SCAN single point with electric field gradients (13 atoms, 242 k-points, spin-polarised): 48 s on 4 vCPUs (Intel Xeon)."]}}